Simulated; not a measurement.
{"material": "amorphous SiO₂/largely crystalline HfO₂ with an oxide layer of 50% Al and 50% Zr", "family": "dipole layers between amorphous silica and largely crystalline hafnia", "design": {"dopant": "Al", "codopant": "Zr", "share": 50}, "added_cations_1e14_per_cm2": {"Al": 3.63, "Zr": 3.63}, "method": "Learned potentials made this structure. NEP89 quenched the two films, and PET-MAD relaxed them, and then, with every mass set to 25 u, melted the middle of the stack at 5000 K, held it at 3200 K for 4.5 ps, cooled it to 1400 K in 9 ps and then to 100 K, and relaxed it. r²SCAN at 500 eV (PAW, Γ point, dipole correction) then relaxed it for up to 12 steps, towards 0.12 eV/Å. Atoms tagged 0 stayed where the potentials put them, and those tagged 2 moved as one body. The undoped stacks' and crystalline oxides' values were calculated beforehand in the DFT code, with the same PAW files. A threshold shift is the vacuum step of a blank, which is the same stack with a layer of HfO₂, less this stack's.", "check_against_measurements": "This method missed its check: for six elements, differences between mean shifts were 0.32 V off, where 0.25 was allowed and predicting no change gives 0.44. That supports a large change's direction, and not its size. The other quantities are unchecked. Measured with Al alone, in other stacks: +40 mV for each 10¹⁴/cm² (Suarez-Segovia et al., IEEE Electron Device Letters), and +0.12 V for 0.56 nm of its oxide (Zheng et al., IEEE Transactions on Electron Devices, 2022). No measured shift was compared for Zr.", "limits": "There is no silicon channel, gate metal or fixed charge, and the layer was put at the interface by hand. The potentials have no explicit long-range electrostatics. PET-MAD's energies favour large dipoles more than r²SCAN's do, so it probably exaggerates differences between layers. The slab's free faces can set its gap. The melt's height is fixed by an assumed volume for each oxide, which the added thickness mostly repeats.", "note": "This is one small glass. Its step scatters from glass to glass by 0.6 to 1.2 V, depending on the layer, so only the mean of many is a prediction. A state's shares are as the DFT code divides it among the atoms, and another division would give other shares.", "zero_of_the_shifts": "The blank only adds HfO₂ to HfO₂, which should shift nothing, yet its vacuum step lies 0.26 ± 0.05 V from that of the stack with no layer, for an unknown cause. So the zero of these shifts is unsure by about that much, and those from the blank were mostly more negative than the measured ones.", "threshold_shift_of_all_cells_V": {"mean": 0.092, "standard_error": 0.076, "cells": 128, "mean_from_the_stack_with_no_layer": 0.357}, "r2SCAN": {"vacuum_step_hafnia_less_silica_eV": -1.002, "slab_gap_eV": 3.921, "highest_filled_state_shares": {"Si": 0.0, "O": 0.95, "Hf": 0.05, "Al": 0.0, "Zr": 0.0}, "lowest_empty_state_shares": {"Si": 0.0, "O": 0.35, "Hf": 0.16, "Al": 0.01, "Zr": 0.48}, "threshold_shift_V": -0.524, "largest_force_left_eV_per_angstrom": 0.096, "dopants": {"Al": {"effective_coordination_number": 4.09, "oxygen_bond_angstrom": 1.778, "share_of_its_oxygens_on_Si": 0.5, "share_of_its_oxygens_on_Hf": 0.29}, "Zr": {"effective_coordination_number": 4.94, "oxygen_bond_angstrom": 2.076, "share_of_its_oxygens_on_Si": 0.11, "share_of_its_oxygens_on_Hf": 0.68}}, "Si_O_Si_bridges": 42, "oxygens_on_one_Si": 12, "O_O_bonds": 0}, "structure_from_the_learned_potentials": {"cell_angstrom": [10.5, 10.5, 29.0], "elements": "Si Si O O Si O Si O Si Si O O O O O O Si O O Si O O Si O O O O O Si O O O O Si O O Si Si O O Si O Si Si O O Si Si O O O O O O Si O O O O O O O Si O O Si O Si Si O O Si O O O Hf Hf O Hf Hf O Hf Hf O O O O O O Hf O O O O O O O O O Hf Hf O O O Hf Hf O O O Hf O O O O Hf O Hf O O Hf Hf O Hf Hf Hf Hf O O O O O Hf O Hf O O O O O Hf O O O Hf O O Al Zr O O Al Al O O O O Zr Al O Zr O O O O O Zr", "tags": "1010111100011110001000011011000000011001111000111010100111000110000100011122122211121221221112212221211211121222212111221211212111222211212111221111111111111111111111", "positions_angstrom": [[10.141, 5.056, 10.942], [3.743, 7.962, 6.207], [9.862, 7.685, 12.944], [6.683, 7.696, 8.102], [9.332, 7.096, 14.386], [1.332, 7.933, 9.488], [4.784, 9.794, 13.617], [2.721, 5.626, 9.29], [7.82, 4.75, 7.26], [2.595, 2.684, 7.537], [5.491, 1.182, 6.374], [1.54, 9.277, 15.788], [2.386, 6.681, 14.122], [6.106, 0.184, 14.011], [6.19, 9.686, 10.123], [7.615, 5.301, 8.779], [2.109, 6.927, 8.517], [10.08, 1.79, 8.373], [6.204, 7.03, 10.497], [6.416, 6.373, 8.987], [4.412, 10.348, 8.336], [3.906, 3.559, 7.856], [4.159, 0.345, 6.799], [7.605, 8.691, 12.082], [5.054, 8.854, 12.297], [9.396, 4.462, 7.097], [6.226, 2.826, 11.884], [4.534, 1.234, 10.636], [6.806, 7.455, 6.491], [1.114, 6.364, 7.385], [6.284, 1.548, 8.87], [2.072, 2.208, 8.973], [2.573, 7.153, 5.355], [4.028, 4.717, 8.977], [5.128, 5.672, 8.324], [0.235, 3.888, 9.965], [10.21, 7.847, 9.524], [6.64, 1.864, 7.305], [7.368, 5.939, 6.235], [0.756, 5.429, 12.095], [10.126, 1.246, 12.439], [8.768, 4.581, 11.605], [9.199, 8.861, 12.08], [9.496, 8.738, 6.563], [3.752, 9.564, 5.907], [1.523, 3.654, 6.863], [4.765, 2.739, 11.229], [0.54, 2.347, 9.574], [4.672, 4.03, 10.257], [0.493, 5.216, 5.167], [5.179, 5.829, 14.537], [6.892, 3.44, 7.028], [8.727, 2.01, 12.768], [9.544, 8.254, 8.124], [1.056, 6.641, 5.793], [9.853, 6.365, 10.034], [9.709, 8.949, 10.567], [0.269, 1.52, 10.976], [3.296, 7.754, 7.772], [2.926, 1.389, 6.646], [8.011, 1.134, 6.907], [9.748, 10.217, 12.754], [1.199, 5.602, 13.64], [10.473, 7.84, 5.61], [5.292, 7.533, 5.875], [9.605, 1.288, 6.879], [10.063, 10.273, 6.497], [5.346, 0.41, 9.523], [0.107, 3.94, 6.159], [7.954, 8.522, 6.02], [10.096, 2.412, 5.771], [6.241, 8.513, 11.231], [4.887, 1.11, 17.924], [0.302, 2.239, 20.134], [1.834, 3.829, 22.016], [8.553, 0.328, 23.398], [6.802, 1.874, 18.312], [4.552, 7.334, 21.822], [3.307, 0.33, 23.407], [5.968, 2.08, 22.297], [5.736, 5.442, 20.191], [2.741, 2.145, 13.756], [9.78, 3.991, 19.677], [9.804, 3.832, 21.811], [0.537, 3.879, 18.056], [9.803, 0.331, 21.815], [4.603, 2.084, 23.774], [5.572, 9.142, 20.17], [4.552, 0.334, 21.819], [0.72, 5.58, 22.297], [5.453, 3.773, 18.125], [8.774, 8.132, 18.317], [7.865, 0.331, 18.106], [9.801, 7.332, 21.812], [1.833, 7.332, 22.017], [4.293, 3.162, 14.696], [9.851, 2.083, 23.771], [7.411, 9.081, 23.821], [7.41, 5.576, 23.826], [0.597, 0.509, 15.622], [5.967, 9.08, 22.299], [8.556, 5.731, 19.522], [3.28, 7.467, 16.791], [2.16, 2.081, 23.833], [8.314, 9.326, 16.872], [1.507, 1.935, 18.632], [3.302, 5.603, 19.388], [2.161, 9.081, 23.832], [0.581, 8.961, 19.93], [3.305, 7.33, 23.409], [7.082, 0.33, 22.006], [4.553, 3.838, 21.822], [1.832, 0.33, 22.019], [5.72, 7.006, 18.179], [0.72, 2.08, 22.301], [5.741, 2.037, 20.142], [6.909, 5.28, 18.469], [8.066, 3.432, 18.66], [9.852, 9.077, 23.772], [8.556, 7.327, 23.398], [9.961, 7.28, 19.624], [7.409, 2.078, 23.82], [4.225, 0.261, 19.694], [4.589, 7.367, 19.768], [0.719, 9.08, 22.3], [1.607, 9.044, 18.187], [7.083, 3.83, 22.007], [2.622, 0.281, 18.405], [6.855, 5.591, 16.476], [3.544, 0.341, 13.522], [7.079, 7.328, 22.014], [3.305, 3.83, 23.408], [9.851, 5.578, 23.768], [8.556, 3.828, 23.396], [0.879, 7.074, 18.038], [6.442, 2.21, 16.257], [4.602, 5.581, 23.783], [0.335, 0.408, 17.568], [2.159, 5.581, 23.828], [4.242, 3.68, 19.798], [8.977, 0.634, 15.459], [6.585, 8.752, 16.217], [4.604, 9.083, 23.778], [5.965, 5.578, 22.305], [3.087, 1.987, 20.163], [2.231, 1.766, 15.883], [3.65, 4.93, 14.653], [5.35, 7.271, 16.196], [7.369, 3.669, 14.107], [0.724, 1.551, 13.638], [2.688, 8.068, 15.224], [7.753, 3.458, 12.364], [3.377, 4.858, 16.385], [2.07, 4.269, 14.022], [2.948, 3.309, 18.168], [3.198, 8.698, 19.382], [7.376, 1.566, 14.63], [6.873, 5.217, 14.754], [4.287, 8.69, 14.749], [4.255, 2.73, 16.661], [9.39, 8.269, 15.481], [10.451, 5.894, 14.639], [3.463, 2.919, 12.147], [7.887, 6.464, 14.156], [0.54, 5.545, 20.172], [2.056, 5.375, 17.861]]}, "structure_after_r2SCAN": {"cell_angstrom": [10.5, 10.5, 29.0], "elements": "Si Si O O Si O Si O Si Si O O O O O O Si O O Si O O Si O O O O O Si O O O O Si O O Si Si O O Si O Si Si O O Si Si O O O O O O Si O O O O O O O Si O O Si O Si Si O O Si O O O Hf Hf O Hf Hf O Hf Hf O O O O O O Hf O O O O O O O O O Hf Hf O O O Hf Hf O O O Hf O O O O Hf O Hf O O Hf Hf O Hf Hf Hf Hf O O O O O Hf O Hf O O O O O Hf O O O Hf O O Al Zr O O Al Al O O O O Zr Al O Zr O O O O O Zr", "tags": "1010111100011110001000011011000000011001111000111010100111000110000100011122122211121221221112212221211211121222212111221211212111222211212111221111111111111111111111", "positions_angstrom": [[10.116, 4.968, 10.983], [3.743, 7.962, 6.207], [9.642, 7.462, 12.933], [6.683, 7.696, 8.102], [9.203, 6.895, 14.411], [1.294, 7.9, 9.495], [4.707, 9.612, 13.572], [2.722, 5.629, 9.28], [7.82, 4.75, 7.26], [2.595, 2.684, 7.537], [5.491, 1.182, 6.374], [1.483, 8.902, 15.634], [2.381, 6.339, 14.215], [6.038, -0.016, 13.954], [6.193, 9.68, 10.111], [7.615, 5.301, 8.779], [2.109, 6.927, 8.517], [10.08, 1.79, 8.373], [6.195, 7.008, 10.488], [6.416, 6.373, 8.987], [4.412, 10.348, 8.336], [3.906, 3.559, 7.856], [4.159, 0.345, 6.799], [7.493, 8.675, 12.131], [4.926, 8.762, 12.187], [9.396, 4.462, 7.097], [6.193, 2.828, 11.885], [4.522, 1.221, 10.63], [6.806, 7.455, 6.491], [1.114, 6.364, 7.385], [6.284, 1.548, 8.87], [2.072, 2.208, 8.973], [2.573, 7.153, 5.355], [4.028, 4.717, 8.977], [5.128, 5.672, 8.324], [0.216, 3.799, 10.017], [10.172, 7.759, 9.523], [6.64, 1.864, 7.305], [7.368, 5.939, 6.235], [0.754, 5.332, 12.118], [10.086, 1.068, 12.415], [8.769, 4.466, 11.69], [9.091, 8.709, 12.1], [9.496, 8.738, 6.563], [3.752, 9.564, 5.907], [1.523, 3.654, 6.863], [4.728, 2.719, 11.255], [0.543, 2.281, 9.595], [4.587, 4.013, 10.288], [0.493, 5.216, 5.167], [5.041, 5.504, 14.767], [6.892, 3.44, 7.028], [8.68, 1.815, 12.71], [9.544, 8.254, 8.124], [1.056, 6.641, 5.793], [9.861, 6.26, 10.033], [9.578, 8.792, 10.58], [0.263, 1.385, 10.961], [3.296, 7.754, 7.772], [2.926, 1.389, 6.646], [8.011, 1.134, 6.907], [9.763, 10.02, 12.758], [1.122, 5.369, 13.688], [10.473, 7.84, 5.61], [5.292, 7.533, 5.875], [9.605, 1.288, 6.879], [10.063, 10.273, 6.497], [5.346, 0.409, 9.524], [0.107, 3.94, 6.159], [7.954, 8.522, 6.02], [10.096, 2.412, 5.771], [6.183, 8.491, 11.205], [4.636, 0.61, 17.946], [0.025, 1.676, 20.2], [1.567, 3.273, 22.066], [8.286, -0.228, 23.448], [6.534, 1.399, 18.344], [4.285, 6.778, 21.873], [3.04, -0.226, 23.458], [5.7, 1.523, 22.347], [5.479, 4.91, 20.252], [2.651, 1.949, 13.748], [9.483, 3.43, 19.749], [9.537, 3.276, 21.862], [0.204, 3.242, 18.11], [9.536, -0.225, 21.866], [4.336, 1.527, 23.824], [5.306, 8.605, 20.23], [4.285, -0.222, 21.87], [0.453, 5.024, 22.348], [5.168, 3.301, 18.161], [8.712, 7.721, 18.323], [7.768, -0.013, 18.271], [9.534, 6.775, 21.863], [1.566, 6.776, 22.068], [4.113, 2.908, 14.828], [9.584, 1.526, 23.822], [7.144, 8.525, 23.872], [7.143, 5.02, 23.877], [0.49, 0.088, 15.535], [5.7, 8.524, 22.35], [8.339, 5.249, 19.544], [3.356, 7.306, 16.766], [1.893, 1.524, 23.883], [8.337, 9.073, 16.999], [1.233, 1.36, 18.71], [3.046, 5.045, 19.48], [1.894, 8.525, 23.882], [0.393, 8.416, 19.97], [3.038, 6.774, 23.46], [6.815, -0.226, 22.056], [4.286, 3.281, 21.872], [1.565, -0.226, 22.07], [5.555, 6.559, 18.274], [0.453, 1.524, 22.351], [5.468, 1.497, 20.18], [6.668, 4.791, 18.536], [7.753, 2.949, 18.789], [9.585, 8.52, 23.822], [8.289, 6.77, 23.449], [9.765, 6.759, 19.653], [7.142, 1.522, 23.871], [3.983, -0.269, 19.734], [4.332, 6.824, 19.816], [0.452, 8.523, 22.351], [1.41, 8.51, 18.191], [6.816, 3.274, 22.057], [2.378, -0.255, 18.451], [6.814, 5.207, 16.597], [3.46, 0.15, 13.507], [6.812, 6.772, 22.064], [3.038, 3.274, 23.459], [9.584, 5.021, 23.819], [8.288, 3.271, 23.447], [0.708, 6.536, 18.055], [6.247, 1.776, 16.304], [4.335, 5.025, 23.834], [0.116, -0.219, 17.492], [1.892, 5.025, 23.879], [3.982, 3.151, 19.858], [8.884, 0.408, 15.471], [6.576, 8.537, 16.376], [4.337, 8.526, 23.828], [5.698, 5.022, 22.355], [2.814, 1.432, 20.223], [2.09, 1.344, 15.902], [3.448, 4.689, 14.845], [5.353, 7.044, 16.308], [7.335, 3.423, 14.189], [0.658, 1.338, 13.634], [2.749, 7.808, 15.192], [7.749, 3.308, 12.428], [2.973, 4.478, 16.526], [1.888, 3.986, 14.083], [2.66, 2.757, 18.253], [2.953, 8.152, 19.416], [7.286, 1.321, 14.688], [6.762, 4.933, 14.872], [4.308, 8.456, 14.668], [3.968, 2.252, 16.723], [9.34, 8.102, 15.47], [10.342, 5.708, 14.626], [3.444, 2.817, 12.217], [7.737, 6.255, 14.321], [0.312, 4.964, 20.172], [1.685, 4.744, 18.038]]}, "run_times": ["melt and quench of 2 cells with the learned potential PET-MAD, 64 runs (166 atoms): 2,160 to 4,729 s each on 4 vCPUs (Intel Xeon).", "r²SCAN relaxation, 128 runs (166 atoms): 83 to 837 s each on 16 vCPUs (AMD EPYC, Intel Xeon).", "HSE06 single point, 4 runs (166 atoms): 379 to 714 s each on 16 vCPUs (AMD EPYC, Intel Xeon)."]}